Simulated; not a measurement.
{"formula": "Ge3N4", "space_group": "Fd-3m", "property": "surface energy and band edges", "of": {"face": "(3 1 1)", "terminations": ["Ge, with 3 N at 0.57 Å beneath it as cut", "3 N, with N at 0.15 Å beneath it as cut"]}, "method": {"name": "r²SCAN on a slab", "program": "dft"}, "notes": ["The cut breaks 19.7 Ge–N (1.89 to 1.99 Å) bonds per nm², for the two new faces together.", "The slab's two sides differ, so its energy and stress are their means, and any pair of numbers is in the order of the terminations.", "The slab is bare and stoichiometric. A learned potential (PET-OMat) chose its cut.", "The remaining notes are on the crystal's structure and ground state.", "The gap in r²SCAN is typically 20 to 30% too narrow, by our tests."], "caution": "Some of these results are doubtful; see the notes after them.", "values": {"mean_surface_energy_J_per_m2": null, "ionisation_energy_eV": null, "electron_affinity_eV": null}, "structure": {"origin_choice": 2, "cell": {"a": 8.215}, "sites": [["Ge", "8a", 0.125, 0.125, 0.125], ["Ge", "16d", 0.5, 0.5, 0.5], ["N", "32e", 0.2581, 0.2581, 0.2581]], "relaxed_in": "r²SCAN", "starting_structure": "a calculated one from the Materials Project", "slab": {"atoms": 112, "thickness_A": 19.8, "surface_cell": {"a": 5.81, "b": 10.06, "gamma": 106.8}}}, "ground_state": {"method": "r²SCAN", "program": "dft", "energy_above_hull_meV_per_atom": 108, "magnetic_order": "none"}, "notes_on_the_results": {"notes": ["As cut, the slab has an electric field inside, from a polar cut or from charge that passes between its sides, and it wasn't relaxed. Another termination of this face needn't have one. Such a field tilts a slab's levels, and makes its energy depend on its thickness. So its figures are unreliable, and none is given as a value.", "The remaining notes are on the crystal's structure and ground state.", "The crystal lies 108 meV per atom above another structure of this formula, one from the Materials Project in space group P31c."], "on_the_method": {"known_error": "None applies, since it gives no value."}}, "run_times": {"this_property": ["The learned potential PET-OMat, first guess at the structure, which DFT may not use (14 atoms): 7 s on 4 vCPUs (AMD EPYC).", "The learned potential PET-OMat, screening and relaxations of candidate slabs, 4 runs (at most 128 atoms): from 1.7 min (1 face) to 7.1 min (8 faces) on 16 vCPUs, summing to 13 min.", "r²SCAN single point, 25 runs: from 13 s (70 atoms, 16 k-points, cell with vacuum) to 12 min (140 atoms, 60 k-points, cell with vacuum) on 16 vCPUs (AMD EPYC), summing to 48 min.", "r²SCAN single point, 13 runs: from 6 s (14 atoms, 96 k-points) to 90 s (14 atoms, 1,620 k-points) on 4 vCPUs (AMD EPYC), summing to 6.0 min.", "r²SCAN relaxation in a fixed cell, 12 runs (cell with vacuum): from 13 s (42 atoms, 9 k-points, 8 steps) to 4.1 min (140 atoms, 12 k-points, 7 steps) on 16 vCPUs (AMD EPYC), summing to 16 min.", "r²SCAN single point with band energies, 3 runs (cell with vacuum): from 1.8 min (84 atoms, 20 k-points, bands at 22 k-points) to 5.2 min (140 atoms, 15 k-points, bands at 22 k-points) on 16 vCPUs (AMD EPYC), summing to 12 min.", "r²SCAN single point with band energies (14 atoms, 4×4×4 k-mesh, bands at 1 k-point): 4 s on 4 vCPUs (AMD EPYC).", "HSE06 single point with band energies (14 atoms, 4×4×4 k-mesh, bands at 1 k-point): 9 s on 16 vCPUs (AMD EPYC 9R45).", "HSE06 single point, 4 runs (cell with vacuum): from 6.4 min (42 atoms, 16 k-points) to 68 min (84 atoms, 6 k-points) on 16 vCPUs (AMD EPYC), summing to 2.3 h.", "HSE06 single point (84 atoms, 8 k-points, cell with vacuum): 34 min on 32 vCPUs (AMD EPYC).", "Together these used 80 vCPU-hours.", "These runs were for 7 cuts of its faces together."]}}